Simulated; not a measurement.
{"title": "Dissociative adsorption, on bare Ta(110): CoCp(CO)₂ dissociates at its bond to CO", "sort": "dissociative adsorption", "process": "Steps of this sort occur in chemical vapour and atomic layer deposition. These molecules and this surface are one of many combinations that were calculated for comparison, and need not be a working process.", "equation": "CoCp(CO)₂ → Co(C₅H₅)(CO)* + CO*", "notation": "A star marks what is bound to the surface. Cp is cyclopentadienyl and CO is carbonyl.", "surface": "bare Ta(110)", "molecules": ["CoCp(CO)₂, dicarbonyl(cyclopentadienyl)cobalt"], "series": [{"series": "on several surfaces: CoCp(CO)₂ dissociates at its bond to CO", "what_changes": "the surface", "here": "bare Ta(110)"}, {"series": "on bare Ta(110): CoCp(CO)₂ loses one CO after another, the first as it arrives from the gas", "what_changes": "the number of ligands already lost", "here": 0}], "method": {"slab": "The slab was cut from the bulk crystal, with 4 atomic layers. The lowest 2 are held at the bulk's places. The cell has r²SCAN+rVV10's own lattice constants. For this record DFT relaxed all but the 32 held atoms of the slab's 64 (Ta₆₄), in a periodic cell of 11.41 by 11.41 Å at 109° (1.23 nm²) that is 27.5 Å high.", "dft": "Plane-wave PAW DFT in our DFT code, with a cutoff of 540 eV (around which the plane waves fade out), a 3×3 mesh of k-points shifted from Γ by 0.5 and 0.5 of a step, Gaussian smearing of 0.2 eV and a dipole correction. Each gas is one molecule in a box, at the same cutoff. Structures were converged on r²SCAN+rVV10's own forces, to 0.03 eV/Å unless a doubt says otherwise, by our optimiser, in which a learned potential only chooses the next point. Each energy is then a single point with a search for lower electronic states, magnetic ones included. The values in rev-vdW-DF2 and RPBE are such single points on r²SCAN+rVV10's structures, and not those methods' own minima or saddles. RPBE has no dispersion term, so can put a state that dispersion binds, as it does a large adsorbed molecule, far too high.", "search": "Paths were searched with the potential PET-MAD (PET-MAD-S 1.6, learned from r²SCAN without spin), with D3(BJ) added. From 6 choices of reacting atoms it relaxed 224 poses with the bonds half made, tried to climb from 32 of them to saddles, and drove the bonds from 20 other starts, and found 32 paths, repeats included. The choices were of these sorts: over one Ta atom; with the molecule's Co brought to a Ta atom bonded to ten Ta, and its C to a Ta atom bonded to ten Ta. A second learned potential made 174 further searches for saddles and relaxed 200 poses of the adsorbed gas. 8 of the lowest paths were then tried in DFT. The record gives one that runs downhill from the gas if there is one, and otherwise the lowest, preferring those without side reactions. Each saddle has a negative curvature in DFT, and was followed down on both sides. A lower path, or another reaction altogether, may exist. Any barrier between the gas and the path's start wasn't searched for in DFT.", "zero_point_terms": "They are harmonic, from the vibrations of 17 atoms at and around the reacting bonds, with all the others held. Each is for r²SCAN+rVV10's own states, and needn't suit a method whose value is between others.", "warnings": "The optimiser's points go through the program's interface for dynamics, which can warn of a trajectory's energy whenever the search jumps to an unrelated structure. A real change of electronic state at a given structure shows against its single point, and is then listed as a doubt."}, "known_errors": ["This sort of step missed our check against measurements. Against 10 barriers from the gas to the dissociation of H₂, CH₄ and NH₃ on elemental metals, derived from experiments, r²SCAN+rVV10 was off by 0.34 eV on average (55% of their mean size), and too low in 9. Of 24 differences over 0.3 eV between those cases, r²SCAN+rVV10 had the right sign in 24, and was off by 0.26 eV (35%) on average. Most of the references are for a rigid face, where ours relaxes. That of H₂ on Ru is on the way in from the gas, where ours is a later saddle. No precursor was checked.", "In 97 random steps of this kind, searched with one potential, a second search with twice the tries found a path more than 0.1 eV lower, or one with no barrier, in 16, where barriers averaged 0.9 eV. Three slower ones hadn't ended, and neither search can find a mechanism that wasn't among its routes.", "On our structures, mostly of non-metals, VASP's single points repeated 133 of r²SCAN+rVV10's barriers to 0.008 eV on average (1% of their mean size), and 159 reaction energies to 0.012 eV (1%). A finer k-mesh moved such values by under 0.01 eV on average (under 1%), and by 0.17 eV at most.", "Energies are electronic ones, extrapolated to no smearing, with no zero-point, thermal or entropy terms and no spin–orbit coupling. They hold for this slab and coverage, and the slab's size wasn't varied for this case."], "doubts": ["Some of these results are doubtful; see the notes after them."], "reacting_bonds": {"site_and_mechanism": "with the molecule's Co brought to a Ta atom bonded to ten Ta, and its C to a Ta atom bonded to ten Ta", "bonds_to_break": ["Co65–C78"], "pairs_that_the_search_drew_together": ["Co65–Ta50", "C78–Ta62"]}, "outcome": "One saddle was found on the path.", "values": [{"quantity": "barrier", "definition": "The energy of the saddle less that of the adsorbed complex. The path itself starts 0.21 eV above the latter, and no barrier between those two was calculated.", "eV": {"r²SCAN+rVV10": 0.42, "rev-vdW-DF2": 0.37, "RPBE": 0.29}, "agreement": "The slab's 2 methods with dispersion span 0.05 eV, or 12% of r²SCAN+rVV10's value.", "zero_point_term_to_add_eV": {"r²SCAN+rVV10": -0.02}}, {"quantity": "saddle's energy from the gas", "definition": "The energy of the saddle less that of the reactants apart. It's negative where the saddle lies below the gas's level.", "eV": {"r²SCAN+rVV10": -6.38, "rev-vdW-DF2": -5.41, "RPBE": -3.46}, "agreement": "The slab's 2 methods with dispersion agree on the sign, and span 0.97 eV, or 15% of r²SCAN+rVV10's value. RPBE, without dispersion, has the same sign as r²SCAN+rVV10.", "zero_point_term_to_add_eV": {"r²SCAN+rVV10": -0.07}}, {"quantity": "adsorption energy", "definition": "The energy of the adsorbed complex less that of the reactants apart. It's negative where the gas binds, before it reacts. Only places near the reacting sites were searched.", "eV": {"r²SCAN+rVV10": -6.79, "rev-vdW-DF2": -5.79, "RPBE": -3.75}, "agreement": "The slab's 2 methods with dispersion agree on the sign, and span 1.00 eV, or 15% of r²SCAN+rVV10's value. RPBE, without dispersion, has the same sign as r²SCAN+rVV10.", "zero_point_term_to_add_eV": {"r²SCAN+rVV10": -0.05}}, {"quantity": "reaction energy", "definition": "The energy of the path's end less that of the reactants apart. It's negative where the step releases energy. The product is the minimum in which this path ends, and may not be the lowest.", "eV": {"r²SCAN+rVV10": -6.37, "rev-vdW-DF2": -5.41, "RPBE": -3.45}, "agreement": "The slab's 2 methods with dispersion agree on the sign, and span 0.96 eV, or 15% of r²SCAN+rVV10's value. RPBE, without dispersion, has the same sign as r²SCAN+rVV10.", "zero_point_term_to_add_eV": {"r²SCAN+rVV10": -0.06}}, {"quantity": "reaction energy to the lowest product found", "definition": "The same equation's energy, to the lowest product of a separate search over sites and conformers, which a learned potential proposed and DFT relaxed. No path to that product was calculated. This case's series take this value. Its route or site, before it relaxed: with the molecule's Co brought to a Ta atom bonded to ten Ta, and its C to a Ta atom bonded to ten Ta. In it C76 is bonded to O77, Ta61, Ta64 and Ta49.", "eV": {"r²SCAN+rVV10": -6.99, "rev-vdW-DF2": -5.95, "RPBE": -3.94}, "agreement": "The slab's 2 methods with dispersion agree on the sign, and span 1.04 eV, or 15% of r²SCAN+rVV10's value. RPBE, without dispersion, has the same sign as r²SCAN+rVV10."}], "rate_constants": {"about": "log₁₀ of rates in s⁻¹ over one saddle at one site, by harmonic transition-state theory. Each takes its method's energies, and r²SCAN+rVV10's quantum vibrations of the atoms that the zero-point terms cover, with those under 50 cm⁻¹ raised to that. The spread is that of the methods with dispersion. It isn't the whole error, since tunnelling, other paths, anharmonic motion and the other atoms' entropy are left out. None is given where a barrier is too low for the theory, or from a molecule that the method binds by under 3kT. They haven't been checked against measurements, and aren't rates of growth or etching.", "tables": [{"of": "From the adsorbed complex over the saddle. The molecule can desorb instead, so this doesn't rank gases by how readily they react.", "rates": [{"celsius": 100, "log10_per_second": {"r²SCAN+rVV10": 7.4, "rev-vdW-DF2": 8.0, "RPBE": 9.1}, "spread_in_decades": 0.6}, {"celsius": 200, "log10_per_second": {"r²SCAN+rVV10": 8.6, "rev-vdW-DF2": 9.1, "RPBE": 10.0}, "spread_in_decades": 0.5}, {"celsius": 300, "log10_per_second": {"r²SCAN+rVV10": 9.4, "rev-vdW-DF2": 9.8, "RPBE": 10.5}, "spread_in_decades": 0.4}, {"celsius": 400, "log10_per_second": {"r²SCAN+rVV10": 10.0, "rev-vdW-DF2": 10.3, "RPBE": 10.9}, "spread_in_decades": 0.3}]}]}, "notes": ["In the potential, 1 of the 32 paths that were found reached the product with no saddle."], "states": {"about": "All of these are r²SCAN+rVV10's, unless a key names another method. An atom's number is its place in the cell, and a bonded neighbour is any atom within about 1.3 times the sum of the covalent radii, which at a saddle can be a mere contact. Energies count from the surface before the step, with any arriving gas far away. An imaginary wavenumber is from DFT's curvature along a direction that the optimiser's model gave, so its size is a lower limit. Atoms' moments are Hirshfeld's. Where a molecule has no bound empty level, its LUMO is a state of its box. A d band's centre is taken from 10 eV below the Fermi level to 5 eV above. The dipole is the whole cell's, and is positive where its positive end is on top.", "in_order": [{"state": "the surface before the step", "is": "a minimum", "bonded_neighbours_Å": {"Ta50": "10 Ta at 2.78 to 3.30", "Ta62": "10 Ta at 2.78 to 3.29"}, "bader_charges_e": {"Ta50": -0.13, "Ta62": -0.13}, "work_function_eV": 4.98, "d_band_centres_from_the_fermi_level_eV": {"Ta50": 0.65, "Ta62": 0.65}, "dipole_e_Å": 0.04}, {"state": "the arriving gas", "is": "a molecule of CoC₇H₅O₂", "lengths_Å": {"Co65–C78": 1.71}, "bonded_neighbours_Å": {"Co65": "C76 1.71, C78 1.71, C67 2.05, C70 2.06, C69 2.09, C66 2.09, C68 2.09", "C78": "O79 1.15, Co65 1.71"}, "bader_charges_e": {"Co65": 0.68, "C78": 0.97}, "homo_lumo_gap_eV": {"r²SCAN+rVV10": 3.02}}, {"state": "the adsorbed complex", "is": "a minimum off the path, the lowest that was found with the gas whole, which may lie at another site", "energy_eV": -6.79, "lengths_Å": {"Co65–C78": 1.99, "C76–Ta54": 2.12, "C78–Ta49": 2.12}, "bonded_neighbours_Å": {"Ta49": "C78 2.12, Co65 2.75, 10 Ta at 2.81 to 3.41", "Ta54": "C76 2.12, Co65 2.75, 10 Ta at 2.81 to 3.41", "Co65": "C76 1.99, C78 1.99, C70 2.08, C67 2.08, C69 2.08, C68 2.08, C66 2.11, Ta50 2.73, Ta49 2.75, Ta54 2.75", "C76": "O77 1.41, Co65 1.99, Ta54 2.12, Ta50 2.15, Ta55 2.26", "C78": "O79 1.41, Co65 1.99, Ta49 2.12, Ta50 2.15, Ta61 2.26"}, "bader_charges_e": {"Ta49": 0.45, "Ta54": 0.45, "Co65": 0.41, "C76": -0.52, "C78": -0.52, "sum over the atoms from the gas": -3.22}, "work_function_eV": 4.15, "dipole_e_Å": 0.6, "other_bonds_since_the_reactants": "Ta49–Co65, Ta49–C78, Ta50–C76, Ta50–O77, Ta50–C78, Ta50–O79, Ta51–O77, Ta54–Co65 and 6 more formed"}, {"state": "the path's start", "is": "a minimum", "energy_eV": -6.59, "lengths_Å": {"Co65–C78": 2.03, "Co65–Ta50": 2.52, "C78–Ta62": 2.29}, "other_bonds_since_the_reactants": "Ta49–C76, Ta49–O77, Ta50–C76, Ta50–C78, Ta51–Co65, Ta51–C78, Ta51–O79, Ta53–O77 and 6 more formed"}, {"state": "the saddle", "is": "a saddle", "energy_eV": -6.38, "lengths_Å": {"Co65–C78": 2.87, "Co65–Ta50": 2.6, "C78–Ta62": 2.19}, "imaginary_wavenumber_per_cm": 25, "bonded_neighbours_Å": {"Ta50": "C78 2.02, C76 2.11, Co65 2.60, 10 Ta at 2.83 to 3.39", "Ta62": "C78 2.19, O79 2.37, 10 Ta at 2.72 to 3.47", "Co65": "C76 1.88, C68 2.05, C69 2.06, C67 2.07, C70 2.10, C66 2.10, Ta50 2.60, Ta55 2.73, Ta54 2.80", "C78": "O79 1.33, Ta50 2.02, Ta62 2.19, Ta51 2.21"}, "bader_charges_e": {"Ta50": 0.9, "Ta62": 0.24, "Co65": 0.26, "C78": -0.35, "sum over the atoms from the gas": -3.27}, "moments_muB": {"cell": 0.34, "Ta50": 0.02, "Ta62": 0.0, "Co65": 0.49, "C78": 0.01}, "work_function_eV": 4.2, "dipole_e_Å": 0.57, "other_bonds_since_the_reactants": "Ta49–C76, Ta49–O77, Ta50–C76, Ta50–C78, Ta51–C78, Ta51–O79, Ta53–O77, Ta54–Co65 and 5 more formed"}, {"state": "the path's end", "is": "a minimum", "energy_eV": -6.37, "lengths_Å": {"Co65–C78": 3.04, "Co65–Ta50": 2.62, "C78–Ta62": 2.17}, "bonded_neighbours_Å": {"Ta50": "C78 2.02, C76 2.12, Co65 2.62, 10 Ta at 2.84 to 3.37", "Ta62": "C78 2.17, O79 2.36, 10 Ta at 2.71 to 3.47", "Co65": "C76 1.87, C68 2.06, C69 2.06, C67 2.07, C66 2.09, C70 2.10, Ta50 2.62, Ta55 2.69, Ta54 2.73", "C78": "O79 1.33, Ta50 2.02, Ta62 2.17, Ta51 2.21"}, "bader_charges_e": {"Ta50": 0.93, "Ta62": 0.26, "Co65": 0.21, "C78": -0.37, "sum over the atoms from the gas": -3.35}, "work_function_eV": 4.23, "dipole_e_Å": 0.55, "other_bonds_since_the_reactants": "Ta49–C76, Ta49–O77, Ta50–C76, Ta50–C78, Ta51–C78, Ta51–O79, Ta53–O77, Ta54–Co65 and 5 more formed"}]}, "structures": {"about": "Positions in Å of the reacting groups and the atoms that hold them, with the vacuum along +z. The slab is periodic in its plane, so two bonded atoms may be printed a cell apart. The minima and saddles are r²SCAN+rVV10's.", "the path's start": "Ta49 3.82 5.34 12.96; Ta50 2.77 7.96 12.83; Ta51 1.94 10.79 12.94; Ta53 6.70 5.40 12.94; Ta54 5.72 8.11 12.94; Ta55 4.77 10.78 12.98; Ta62 -0.04 8.07 12.96; Ta63 -0.95 10.80 12.94; Co65 3.50 8.99 15.02; C66 2.79 9.20 16.96; C67 3.94 8.38 16.96; C68 5.02 9.15 16.41; C69 4.53 10.44 16.08; C70 3.14 10.47 16.41; H71 1.80 8.90 17.28; H72 4.00 7.35 17.28; H73 6.04 8.80 16.26; H74 5.11 11.28 15.71; H75 2.47 11.31 16.26; C76 4.12 7.23 14.21; O77 5.23 6.46 14.41; C78 1.64 8.99 14.21; O79 0.54 9.78 14.41", "the saddle": "Ta49 3.83 5.37 12.97; Ta50 2.78 8.00 13.00; Ta51 1.95 10.81 12.94; Ta53 6.73 5.34 12.92; Ta54 5.80 8.09 12.90; Ta55 4.79 10.73 13.01; Ta62 -0.13 8.03 12.92; Ta63 -0.98 10.84 12.93; Co65 4.16 8.96 14.99; C66 3.30 9.13 16.90; C67 4.53 8.43 16.95; C68 5.56 9.28 16.45; C69 4.96 10.52 16.08; C70 3.56 10.43 16.36; H71 2.34 8.75 17.17; H72 4.66 7.41 17.27; H73 6.61 9.03 16.36; H74 5.48 11.40 15.72; H75 2.83 11.21 16.20; C76 4.31 7.24 14.25; O77 5.34 6.33 14.34; C78 1.43 9.01 14.11; O79 0.41 9.82 14.39", "the path's end": "Ta49 3.83 5.38 12.97; Ta50 2.79 8.03 13.05; Ta51 1.94 10.82 12.95; Ta53 6.75 5.33 12.91; Ta54 5.82 8.08 12.89; Ta55 4.79 10.72 13.01; Ta62 -0.13 8.04 12.92; Ta63 -0.99 10.85 12.92; Co65 4.30 8.96 14.98; C66 3.42 9.12 16.87; C67 4.67 8.45 16.95; C68 5.68 9.33 16.47; C69 5.04 10.55 16.07; C70 3.64 10.42 16.34; H71 2.46 8.71 17.14; H72 4.82 7.44 17.29; H73 6.74 9.11 16.40; H74 5.55 11.44 15.73; H75 2.90 11.18 16.17; C76 4.35 7.24 14.26; O77 5.36 6.29 14.32; C78 1.39 9.02 14.11; O79 0.36 9.83 14.36"}, "notes_on_the_results": {"doubts": ["The single point of the saddle has a force of 0.21 eV/Å, where the run that made its structure had 0.03. That run had no spin, and the single point has moments."]}, "run_times": ["search for the step's paths with the learned potential PET-MAD and D3(BJ) (79 atoms): 1,990 s on 16 vCPUs (AMD EPYC).", "first guesses at the step's saddles with the learned potential PET-MAD and D3(BJ) (79 atoms): 309 s on 16 vCPUs (AMD EPYC).", "searches for saddles and their ends with a learned potential, and not DFT, 3 runs (79 atoms): 18 to 314 s each on one shared H100.", "turning groups about their bonds, with no energies: 2 s on 4 vCPUs (AMD EPYC).", "relaxations with a learned potential, and not DFT, 2 runs (79 atoms): 60 s each on one shared H100.", "checks of the proposed structures with the learned potential PET-MAD and D3(BJ), 2 runs (79 atoms): 21 to 97 s each on 8 vCPUs (AMD EPYC, Intel Xeon).", "r²SCAN+rVV10 relaxation in our DFT code, with the learned potential PET-MAD choosing the steps, 9 runs (64 to 79 atoms): 371 to 1,973 s each on 16 vCPUs (AMD EPYC, Intel Xeon).", "r²SCAN+rVV10 single point in our DFT code, with a search for lower electronic states, 4 runs (64 to 79 atoms): 1,742 to 2,892 s each on 16 vCPUs (AMD EPYC, Intel Xeon).", "r²SCAN+rVV10 relaxation of a molecule in our DFT code, with the learned potential PET-MAD choosing the steps, 2 runs (15 atoms): 43 to 126 s each on 8 vCPUs (AMD EPYC).", "r²SCAN+rVV10 single point of a molecule in our DFT code, with a search for lower electronic states (15 atoms): 55 s on 8 vCPUs (AMD EPYC).", "r²SCAN+rVV10 search for saddles and their ends in our DFT code, with the learned potential PET-MAD choosing the steps (79 atoms): 19,942 s on 16 vCPUs (AMD EPYC).", "a run of our DFT code that needed more memory, 8 runs (79 atoms): 1,097 to 2,975 s each on 16 vCPUs (AMD EPYC, AMD EPYC 9755, Intel Xeon, Intel Xeon Platinum 8259CL).", "r²SCAN+rVV10 single point in our DFT code, with a search for lower electronic states, 8 runs (79 atoms): 917 to 2,779 s each on 32 vCPUs (AMD EPYC, Intel Xeon).", "search for the lowest product with the learned potential PET-MAD and D3(BJ) (79 atoms): 409 s on 16 vCPUs (AMD EPYC).", "rev-vdW-DF2 single point in our DFT code, with a search for lower electronic states, 2 runs (64 to 79 atoms): 1,033 to 1,050 s each on 16 vCPUs (AMD EPYC).", "RPBE single point in our DFT code, with a search for lower electronic states, 2 runs (64 to 79 atoms): 1,009 to 1,297 s each on 16 vCPUs (AMD EPYC).", "rev-vdW-DF2 single point of a molecule in our DFT code, with a search for lower electronic states (15 atoms): 26 s on 8 vCPUs (AMD EPYC).", "RPBE single point of a molecule in our DFT code, with a search for lower electronic states (15 atoms): 24 s on 8 vCPUs (AMD EPYC).", "rev-vdW-DF2 single points on 3 structures in our DFT code, with a search for lower electronic states (79 atoms): 1,363 s on 32 vCPUs (AMD EPYC).", "RPBE single points on 3 structures in our DFT code, with a search for lower electronic states (79 atoms): 1,355 s on 32 vCPUs (AMD EPYC).", "r²SCAN+rVV10 force constants by finite differences in our DFT code, 4 runs (64 to 79 atoms): 945 to 19,735 s each on 16 vCPUs (Intel Xeon, Intel Xeon Platinum 8488C).", "r²SCAN+rVV10 force constants by finite differences in our DFT code (15 atoms): 540 s on 8 vCPUs (AMD EPYC)."]}